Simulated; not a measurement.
{"formula": "ScCo2", "space_group": "Fd-3m", "property": "Bader charges", "method": {"name": "r²SCAN, with Bader's analysis of the density", "program": "our DFT code", "known_error": "In our tests on over 100 crystals, our DFT code's and VASP's mean charges of an element differed by 0.01 e in the median, and by about 0.3 e at most, in perchlorates, where our DFT code's match a calculation with all the electrons."}, "notes": ["A Bader charge is not an oxidation state: in a salt it's usually smaller, and in an alloy it also counts how the atoms share the space.", "Our own script averages the atoms' charges, and gives any maximum of the density on a bond between two like atoms of a non-metal or metalloid to those atoms.", "Electrons between the atoms, as in an electride, count as an atom's unless the density has a maximum there.", "The remaining notes are on the crystal's structure and ground state.", "r²SCAN can give a metal moments that are too large, or that the real one lacks, and can choose the wrong order."], "values": {"mean_charges_e": {"Sc": 1.47, "Co": -0.73}, "mean_basin_volumes_Å3": {"Sc": 10.7, "Co": 15.2}}, "structure": {"origin_choice": 2, "cell": {"a": 6.896}, "sites": [["Sc", "8a", 0.125, 0.125, 0.125], ["Co", "16d", 0.5, 0.5, 0.5]], "relaxed_in": "r²SCAN", "starting_structure": "a measured one from the Crystallography Open Database"}, "ground_state": {"method": "r²SCAN", "program": "our DFT code", "energy_above_hull_meV_per_atom": 0, "magnetic_order": "ferromagnetic"}, "run_times": {"this_property": ["Our DFT code, r²SCAN single point with Bader charges (6 atoms, 10×10×10 k-mesh, spin-polarised): 25 s on 4 vCPUs (Intel Xeon)."]}}